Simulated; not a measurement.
{"material": "Cmce Ga(100) on R-3m Sb(0001)", "family": "joints between two conductors", "design": {"substrate": "Sb", "film": "Ga", "fit": 1}, "method": "One abrupt interface between two stoichiometric slabs in vacuum, at 0 K, with the film strained to the substrate. Indices are on the axes of each space group's standard setting. Each crystal was relaxed beforehand in r²SCAN+rVV10 in VASP. The learned potential PET-MAD ranked its faces and endings, and with D3 chose the arrangement, and but for magnetic metals and some other magnets set the film's thinning and inner displacements and each slab's far face, which DFT holds as they are. r²SCAN+rVV10 in our DFT code (PAW, 480 eV, dipole correction) relaxed up to 6 Å on each side of the interface, and the same atoms of each slab alone, for up to three pairs of endings. The values are those of the pair with the highest work of separation less the cost of its two cuts, which is the potential's less what the bare slabs gain in DFT.", "check_against_measurements": {"summary": "The works were compared with published values for 30 pairs. The 6 pairs of solid elements, whose values rest on estimated surface energies, were 0.27 J/m² off (root mean square), but the 24 of a metal on a carbide, nitride or boride, mostly measured as liquid drops and then raised by 28% (the median by which the solid metals' calculated surface energies exceed their liquids' measured surface tensions), were 1.3 J/m² too high on average, and their differences hardly beat predicting none (1.15 against 1.26 J/m²). The work functions of 41 faces, nearly all of elements, were 0.31 eV off, and 0.11 eV too low on average. Works between other compounds, and the distance, are unchecked. About a fifth of the library was added after this comparison: most of its magnets, ordered alloys and semimetals, every crystal of over 24 atoms, and those with Pr, Nd or a noble gas.", "properties": {"work of separation": {"bar": "missed, with an error in a change of 1.18 J/m², against a bar of 0.45 and 1.44 for predicting no change", "least_change_taken_as_resolved": "1.45 J/m²"}, "contact potential": {"bar": "missed, with an error in a change of 0.41 eV, against a bar of 0.30 and 0.82 for predicting no change", "least_change_taken_as_resolved": "0.45 eV"}}}, "warnings": ["Nothing tests how far the two crystals would react in time, or whether this interface could be grown. Other faces, endings or oxygen contents can give very different values."], "caution": "Some of these results are doubtful; see the notes after them.", "substrate": {"formula": "Sb", "space_group": "R-3m", "lattice_lengths_A": [4.33, 4.33, 11.337], "face": "(0001)", "cells_in_the_ending": 1, "outer_planes_before_relaxing": "Sb, Sb at 1.5 Å", "bare_work_function_eV": 4.25}, "film": {"formula": "Ga", "space_group": "Cmce", "lattice_lengths_A": [4.465, 7.564, 4.483], "face": "(100)", "cells_in_the_ending": 1, "outer_planes_before_relaxing": "Ga₄, Ga₄ at 2.2 Å", "note": "The lattice lengths are the unstrained crystal's, and the bare levels the strained film's.", "bare_work_function_eV": 4.4}, "fit": "1 cell of Ga(100) on 2 of Sb(0001), with [001] along [1-210], in 32.5 Å² and 40 atoms; the film is strained by −0.9% and −3.4% in the plane and +2.8% along its normal", "values": {"work_of_separation_J_per_m2": 0.62, "shortest_distance_across_A": 3.1, "contact_potential_eV": 0.16}, "standard_errors": {}, "definitions": {"work_of_separation_J_per_m2": "The energy to part the interface into two relaxed slabs, with the film still strained.", "shortest_distance_across_A": "The shortest distance between an atom of the substrate and one of the film.", "contact_potential_eV": "The film's work function less the substrate's, on the bare faces that join."}, "search": ["the learned potential PET-MAD, with D3's dispersion, relaxed 32 placings, and has a work of separation of 0.72 J/m² for this one", "Sb ends, before relaxing and in one cell of its face, in Sb, Sb at 1.5 Å", "Ga ends, before relaxing and in one cell of its face, in Ga₄, Ga₄ at 2.2 Å"], "other_endings": [], "bonding": "shortest distance across 3.10 Å (Ga–Sb, the film's atom first); contacts within 1.17 times their covalent radii and 0.7 Å of both atoms' shortest: none", "structure": {"cell_A": [[4.33, 0.0, 0.0], [0.0, 7.499, 0.0], [0.0, 0.0, 40.32]], "symbols": "Sb Sb Sb Sb Sb Sb Sb Sb Sb Sb Sb Sb Sb Sb Sb Sb Ga Ga Ga Ga Ga Ga Ga Ga Ga Ga Ga Ga Ga Ga Ga Ga Ga Ga Ga Ga Ga Ga Ga Ga", "substrate_atoms": 16, "positions_from_the_learned_potential_A": [[0.0, 0.01, 6.84], [2.17, 1.25, 8.34], [0.0, 2.5, 10.66], [2.16, 3.75, 12.15], [2.16, 1.25, 14.41], [4.3, 2.53, 15.92], [4.31, 7.44, 18.13], [2.2, 1.25, 19.69], [2.17, 3.75, 6.84], [0.0, 5.0, 8.34], [2.17, 6.25, 10.66], [4.33, 7.5, 12.15], [0.0, 5.0, 14.41], [2.19, 6.28, 15.92], [2.2, 3.68, 18.12], [4.31, 5.0, 19.68], [2.0, 6.79, 33.48], [2.35, 1.76, 33.47], [4.17, 5.52, 33.48], [0.18, 3.05, 33.47], [1.73, 3.15, 31.2], [2.64, 5.43, 31.2], [3.89, 1.67, 31.19], [0.47, 6.89, 31.2], [1.81, 6.86, 28.93], [2.55, 1.72, 28.93], [3.97, 5.46, 28.92], [0.39, 3.11, 28.92], [1.84, 3.11, 26.69], [2.54, 5.45, 26.64], [3.98, 1.7, 26.64], [0.36, 6.85, 26.7], [1.78, 6.9, 24.47], [2.59, 1.72, 24.32], [3.93, 5.47, 24.32], [0.41, 3.15, 24.47], [1.84, 3.22, 22.19], [2.49, 5.63, 21.98], [4.04, 1.88, 22.0], [0.34, 6.97, 22.2]], "relaxed_positions_A": [[0.0, 0.01, 6.84], [2.17, 1.25, 8.34], [0.0, 2.5, 10.66], [2.16, 3.75, 12.15], [2.16, 1.25, 14.41], [4.32, 2.52, 15.94], [4.32, 7.46, 18.15], [2.18, 1.25, 19.71], [2.17, 3.75, 6.84], [0.0, 5.0, 8.34], [2.17, 6.25, 10.66], [4.33, 7.5, 12.15], [0.0, 5.0, 14.41], [2.17, 6.27, 15.94], [2.19, 3.7, 18.15], [4.32, 4.99, 19.71], [2.0, 6.81, 33.64], [2.35, 1.78, 33.62], [4.16, 5.53, 33.63], [0.18, 3.07, 33.63], [1.73, 3.17, 31.35], [2.64, 5.44, 31.35], [3.89, 1.69, 31.34], [0.47, 6.91, 31.35], [1.81, 6.88, 29.08], [2.55, 1.73, 29.08], [3.97, 5.48, 29.07], [0.39, 3.13, 29.08], [1.8, 3.12, 26.81], [2.57, 5.46, 26.76], [3.95, 1.71, 26.76], [0.39, 6.87, 26.81], [1.75, 6.91, 24.53], [2.6, 1.73, 24.42], [3.92, 5.48, 24.41], [0.44, 3.16, 24.53], [1.86, 3.18, 22.19], [2.47, 5.6, 22.11], [4.05, 1.85, 22.11], [0.33, 6.93, 22.19]], "largest_force_eV_per_A": 0.019}, "notes_on_the_results": {"warnings": ["Sb has few states at its Fermi level, which its faces, strain or doping can therefore move, and it's calculated without spin–orbit coupling."]}, "run_times": ["structure search with the learned potential PET-MAD and D3 (40 atoms): 106 s on 16 vCPUs (AMD EPYC).", "r²SCAN+rVV10 relaxation of a slab in our DFT code, 3 runs (16 to 40 atoms): 14 to 88 s each on 16 vCPUs (AMD EPYC, Intel Xeon).", "r²SCAN+rVV10 single point of a slab in our DFT code, 3 runs (16 to 40 atoms): 45 to 178 s each on 16 vCPUs (AMD EPYC)."]}